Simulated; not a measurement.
{"formula": "Mg6ZrBi", "space_group": "Amm2", "property": "plasma frequency and Fermi velocity", "method": {"name": "r²SCAN", "program": "The DFT code and BoltzTraP2 26.3.1", "known_error": "In our tests on 28 metals, its plasma frequencies missed the measured ones by 13% in the median and were mostly too high, most of all in the magnets Fe and FeSn, at 1.7 and 2.6 times the measured."}, "notes": ["BoltzTraP2 interpolated the bands from 497 irreducible k-points. The sums over the Fermi surface are at 300 K, without spin–orbit coupling. The plasma frequency is Drude's, unscreened. All electrons are taken to have one mean free path λ, which isn't calculated. Correlations that make electrons heavier are left out."], "structure": {"cell": {"a": 4.694, "b": 7.87, "c": 9.956}, "sites": [["Mg", "2a", 0, 0, 0], ["Mg", "2b", 0.5, 0, 0.2148], ["Mg", "4d", 0, 0.2332, 0.7166], ["Mg", "4e", 0.5, 0.2195, 0.9305], ["Zr", "2a", 0, 0, 0.4388], ["Bi", "2b", 0.5, 0, 0.649]], "relaxed_in": "r²SCAN", "starting_structure": "a calculated one from the Alexandria database"}, "values": {"plasma_frequency_eV": 2.3, "rms_fermi_velocity_1e5_m_per_s": 3.58, "resistivity_times_mean_free_path_1e-16_ohm_m2": 36.4, "lowest_plasma_frequency_eV": 1.88, "highest_plasma_frequency_eV": 2.52, "resistivity_times_mean_free_path_along_best_axis_1e-16_ohm_m2": 31.2, "resistivity_times_mean_free_path_along_worst_axis_1e-16_ohm_m2": 46.8}, "ground_state": {"method": "r²SCAN", "program": "dft", "energy_above_hull_meV_per_atom": 114, "magnetic_order": "none"}, "notes_on_the_results": {"notes": ["The plasma frequency is 2.52 eV along a, 2.44 along c and 1.88 along b, with a root mean square of 2.30. On their own k-mesh, these sums have 0.36 states per eV and atom at the Fermi level.", "The resistivity times λ is 31.2 × 10⁻¹⁶ Ω m² along a, 34.5 along c and 46.8 along b, with a harmonic mean of 36.4."]}, "run_times": {"this_property": ["r²SCAN single point with band energies (8 atoms, 252 k-points, bands at 80 k-points): 47 s on 4 vCPUs (Intel Xeon).", "r²SCAN single point with band energies, 4 runs (8 atoms, 252 k-points): from 14 s (bands at 497 k-points) to 29 s (bands at 320 k-points) on 16 vCPUs (Intel Xeon), summing to 88 s.", "BoltzTraP2, band interpolation and Boltzmann transport, 3 runs (8 atoms, 5 bands): from 3 s (80 irreducible k-points) to 5 s (200 irreducible k-points) on 4 vCPUs (AMD EPYC), summing to 12 s.", "Together these used 27 vCPU-minutes."]}}